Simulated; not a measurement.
{"formula": "Mg3MoN4", "space_group": "Pmn2_1", "property": "point defect", "of": {"defect": "Fe on Mg's site", "site": ["Mg", "4b", 0.2476, 0.3309, 0.4993]}, "method": {"name": "HSE06 supercell at one k-point, with the atoms held where r²SCAN left them after a search in PBEsol, and corrected for its size", "program": "VASP 6.6.1, with our DFT code for the band gap and the permittivities, and pydefect 0.10.1 for the correction", "known_error": "Twelve levels of V to Ni in five semiconductors, none an oxide or halide, lay 0.2 eV too near the valence band on average and up to 0.75."}, "notes": ["Where Fe has a partly filled d or f shell, its levels are less sure, since its structures and spins come from semilocal functionals, and a hybrid too can misplace such a shell.", "An electron that might trap itself beside it wasn't sought. Only the nearest neighbours are listed, so longer bonds may be left out.", "The remaining notes are on the crystal's structure and ground state.", "The gap in r²SCAN is typically 20 to 30% too narrow, by our tests."], "caution": "Some of these results are doubtful; see the notes after them.", "values": {"host_band_gap_eV": 4.25, "stable_charges": [1, 0, -1], "transition_levels": [{"charges": "+1/0", "above_valence_band_eV": 2.2, "below_conduction_band_eV": 2.06}, {"charges": "0/-1", "above_valence_band_eV": 4.18, "below_conduction_band_eV": 0.07}]}, "structure": {"cell": {"a": 6.726, "b": 5.816, "c": 5.229}, "sites": [["Mg", "2a", 0, 0.1612, 0], ["Mg", "4b", 0.2476, 0.3309, 0.4993], ["Mo", "2a", 0, 0.8293, 0.4906], ["N", "2a", 0, 0.1351, 0.5969], ["N", "2a", 0, 0.8266, 0.1381], ["N", "4b", 0.2305, 0.6774, 0.5976]], "relaxed_in": "r²SCAN", "starting_structure": "a calculated one from the Materials Project"}, "ground_state": {"method": "r²SCAN", "program": "our DFT code", "energy_above_hull_meV_per_atom": 0, "magnetic_order": "none"}, "notes_on_the_results": {"notes": ["Charges from +4 to −2 were calculated, in a supercell of 64 atoms whose images lie 10.3 Å apart. There, at one mean-value k-point, away from Γ, VASP relaxed 37 defect structures with PBEsol, and then, with r²SCAN, the best at each charge that the defect held. A relaxation stops, often at its first step in the second functional, once it is predicted to gain under 4 meV more in the first or 8 meV in the second, and that gain is counted. One that runs out of steps may have up to 50 meV left. The size correction (after Kumagai and Oba) uses a static permittivity of 8.6 to 10.8 by axis. Of two sites it is on the one that is lowest at a charge of 0, by 0.08 eV in PBEsol. Its other charges were started only there, and on another site its levels may differ.", "VASP then ran HSE06 on six of the defect's structures and on the perfect cell, with the atoms held. Those are the states that were stable in r²SCAN or might become so, with any other spin that lay lowest in PBEsol but that neither of the two could hold, and the hybrid hasn't tested any other charge. The valence-band top is the perfect cell's highest level, moved by r²SCAN's step from its k-point to the true top, and the gap of 4.3 eV is HSE06's by our DFT code.", "As the Fermi level rises through the gap, the defect's charge goes from +1 to 0, then −1. (+1/0) lies 2.20 eV above the valence-band top and 2.06 eV below the conduction-band bottom. (0/−1) lies 4.18 eV above the valence-band top and 0.07 eV below the conduction-band bottom.", "Counting from the valence-band top, the study from r²SCAN's energies, in the same gap, has (+2/+1) at 0.34 eV; (+1/0) at 2.49 eV; (0/−1) at 3.75 eV.", "At a charge of 0, with four unpaired electrons and 93% of the atoms' spin on one Fe, it has 4 N at 2.02 to 2.05 Å, where Mg had 4 N at 2.06 to 2.11 Å. At a charge of −1, with three unpaired electrons and 86% of the atoms' spin on one Fe, it has 4 N at 2.02 to 2.09 Å, where Mg had 4 N at 2.06 to 2.11 Å. At a charge of +1, with five unpaired electrons and 86% of the atoms' spin on one Fe, it has 4 N at 1.98 Å, where Mg had 4 N at 2.06 to 2.11 Å.", "At a charge of −2, HSE06 leaves a force of 0.8 eV/Å, net of any in the perfect cell, on an atom of a localised state that misses being stable by 0.37 eV, so that state might gain up to some tenths of an eV by relaxing.", "The level (0/−1) lies so near the conduction-band bottom that the charge −1 may not be stable. HSE06 often makes so wide a gap too narrow, by a few tenths of an eV or, in the widest, by over 2 eV, so levels may lie further from one edge or both than is given, and one just inside the true gap may be missed.", "The remaining notes are on the crystal's structure and ground state.", "Learned potentials relaxed some other structures of this formula and put them higher, and DFT didn't calculate them, so one may still be lower."]}, "run_times": {"this_property": ["Our DFT code, r²SCAN single point (16 atoms, 48 k-points): 7 s on 4 vCPUs (AMD EPYC 9R45).", "Our DFT code, HSE06 single point with band energies (16 atoms, 36 k-points, bands at 6 k-points): 66 s on 16 vCPUs (AMD EPYC).", "Our DFT code, r²SCAN single point with band energies (16 atoms, 108 k-points, bands at 4 k-points): 15 s on 4 vCPUs (AMD EPYC).", "Our DFT code, r²SCAN DFPT Γ-point phonons, permittivity and Born charges with their ground state (16 atoms, 48 k-points, further k-points of its own for the field's response): 91 s on 4 vCPUs (Intel Xeon 6975P-C).", "pydefect, finite-size charge corrections, 43 runs: 2 to 3 s each on 4 vCPUs (AMD EPYC), summing to 95 s.", "Its runs, timed or not, include those on the perfect crystal, and the semilocal search for the defect's structures."]}}